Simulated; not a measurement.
{"formula": "Rh2CrGa", "space_group": "I4/mmm", "property": "magnetic moments under pressure", "method": {"name": "r²SCAN, from cells of slightly less and more volume with the shape and atoms relaxed, at 0 K", "program": "dft", "known_error": "In our tests of r²SCAN on three strongly magnetic metals, the net moment's fall with pressure was within 12% of the measured one in two of them, but three times too small in YFe₂, and in 29 crystals whose d ln m/d ln V was 1 or more, another meta-GGA found no magnetic order in half, and typically differed by a factor of two in the rest."}, "notes": ["The remaining notes are on the crystal's structure and ground state.", "r²SCAN can give a metal moments that are too large, or that the real one lacks, and can choose the wrong order."], "values": {"log_moment_slope_with_log_volume": 1.06, "hydrostatic_bulk_modulus_GPa": 206}, "structure": {"cell": {"a": 4.076, "c": 6.538}, "sites": [["Rh", "4d", 0, 0.5, 0.25], ["Cr", "2a", 0, 0, 0], ["Ga", "2b", 0, 0, 0.5]], "relaxed_in": "r²SCAN", "starting_structure": "a calculated one from the Open Quantum Materials Database"}, "ground_state": {"method": "r²SCAN", "program": "dft", "energy_above_hull_meV_per_atom": 0, "magnetic_order": "antiferromagnetic"}, "notes_on_the_results": {"notes": ["With 2% less and more volume (steps of 0.02 in ln V), and the shape and atoms relaxed, in the same magnetic order, the pressure changes by +4.33 and −3.91 GPa, which is a bulk modulus of 206 GPa. Each 1% of volume changes a by 0.39% and c by 0.22%.", "The integral of the spin density's size, which is 0.83 μB per atom, changes by −2.12% when squeezed and by +2.13% when stretched, so d ln m/d ln V is 1.06."]}, "run_times": {"this_property": ["r²SCAN relaxation in a fixed cell, 9 runs (8 atoms, 800 k-points, spin-polarised): from 17 s (2 steps) to 33 s (3 steps) on 16 vCPUs (Intel Xeon), summing to 3.9 min."]}}